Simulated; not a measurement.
{"formula": "CdSnP2", "space_group": "I-42d", "property": "surface energy and band edges", "of": {"face": "(1 0 1)", "terminations": ["P, with Cd at 0.66 Å, P at 1.35 Å and Sn at 1.97 Å beneath it as cut", "Cd, with P at 0.70 Å and Sn at 1.32 Å beneath it as cut"]}, "method": {"name": "r²SCAN+rVV10 on a slab", "program": "dft"}, "notes": ["The cut breaks 7.8 Cd–P (2.56 Å) and 2.6 Sn–P (2.52 Å) bonds per nm², for the two new faces together.", "The slab's two sides differ, so its energy and stress are their means, and any pair of numbers is in the order of the terminations.", "The slab is bare and stoichiometric. A learned potential (PET-OMat) chose its cut.", "The values leave out spin–orbit coupling."], "caution": "Some of these results are doubtful; see the notes after them.", "structure": {"cell": {"a": 5.911, "c": 11.551}, "sites": [["Cd", "4a", 0, 0, 0], ["Sn", "4b", 0, 0, 0.5], ["P", "8d", 0.2571, 0.25, 0.125]], "relaxed_in": "r²SCAN+rVV10", "starting_structure": "a calculated one from the Materials Project", "slab": {"atoms": 32, "thickness_A": 21.0, "surface_cell": {"a": 5.91, "b": 7.13, "gamma": 114.5}}}, "values": {"mean_surface_energy_J_per_m2": null, "ionisation_energy_eV": null, "electron_affinity_eV": null}, "ground_state": {"method": "r²SCAN+rVV10", "program": "dft", "energy_above_hull_meV_per_atom": 0, "magnetic_order": "none"}, "notes_on_the_results": {"notes": ["As cut, the slab has an electric field inside, from a polar cut or from charge that passes between its sides, and it wasn't relaxed. Another termination of this face needn't have one. Such a field tilts a slab's levels, and makes its energy depend on its thickness. So its figures are unreliable, and none is given as a value.", "The remaining notes are on the crystal's structure and ground state.", "At its size, the gap in r²SCAN+rVV10 is typically 20 to 40% too narrow, by our tests, and can be under half the real one."], "on_the_method": {"known_error": "None applies, since it gives no value."}}, "run_times": {"this_property": ["The learned potential PET-OMat, first guess at the structure, which DFT may not use (8 atoms): 10 s on 4 vCPUs (AMD EPYC).", "The learned potential PET-OMat, screening and relaxations of candidate slabs, 5 runs (at most 128 atoms): from 26 s (1 face) to 3.4 min (13 faces) on 16 vCPUs, summing to 6.3 min.", "r²SCAN+rVV10 relaxation in a fixed cell, 8 runs (cell with vacuum): from 99 s (24 atoms, 16 k-points, 3 steps) to 1.9 h (96 atoms, 8 k-points, 9 steps) on 16 vCPUs (AMD EPYC), summing to 4.0 h.", "r²SCAN+rVV10 single point, 24 runs: from 17 s (8 atoms, 1,200 k-points) to 30 min (64 atoms, 40 k-points, cell with vacuum) on 16 vCPUs, summing to 94 min.", "r²SCAN+rVV10 single point, 7 runs: from 17 s (8 atoms, 165 k-points) to 2.1 min (24 atoms, 9 k-points, cell with vacuum) on 4 vCPUs (AMD EPYC), summing to 5.0 min.", "r²SCAN+rVV10 single point with band energies, 4 runs (cell with vacuum): from 5.1 min (40 atoms, 16 k-points, bands at 20 k-points) to 22 min (96 atoms, 10 k-points, bands at 13 k-points) on 16 vCPUs, summing to 49 min.", "r²SCAN+rVV10 single point with band energies, 2 runs (8 atoms, bands at 1 k-point): 13 s (75 k-points) and 14 s (5×5×5 k-mesh) on 4 vCPUs (AMD EPYC).", "HSE06 single point, 3 runs: from 16 s (8 atoms, 75 k-points) to 46 min (48 atoms, 6 k-points, cell with vacuum) on 16 vCPUs (AMD EPYC), summing to 53 min.", "HSE06 single point (64 atoms, 3 k-points, cell with vacuum): 43 min on 32 vCPUs (AMD EPYC).", "HSE06 single point, unfinished (48 atoms, 6 k-points, cell with vacuum): 5.0 h on 16 vCPUs (AMD EPYC).", "Together these used 221 vCPU-hours.", "These runs were for 7 cuts of its faces together."]}}